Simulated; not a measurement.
{"formula": "CuGaS2", "space_group": "I-42d", "property": "lattice thermal conductivity", "of": {"temperature_K": 300}, "method": {"name": "the phonons' Boltzmann equation with three-phonon, four-phonon and isotope scattering, and wave-like tunnelling between branches, on forces from r²SCAN", "program": "The DFT code, phono3py 4.13 and FourPhonon 1.3, with our own scripts for the force constants", "known_error": "In our test of r²SCAN near 300 K on 44 crystals that are bonded in three dimensions, it lay typically 13% above single crystals' measured values and 50% above polycrystals', and one in ten was off by a factor of 2."}, "notes": ["The crystal is taken as perfectly ordered, and any mixing of its elements on one kind of site, as in a solid solution, would usually lower the conductivity, and greatly if their masses differ widely.", "The conductivity is a mean over directions, for the perfect lattice as it is at 0 K, whether or not that survives to this temperature.", "The force constants were fitted to the forces in 140 randomly displaced supercells, with Born charges found by perturbation theory with r²SCAN.", "The strongest bonds set the cubic forces' share, which says little of a loosely held atom.", "The carriers' medians are weighted by the heat that each mode carries, and that of the free path needn't be the product of the other two. These medians follow whichever modes still carry the heat, so more scattering can raise them.", "Branches are counted from the lowest at each wavevector.", "The phonons' mesh has 1,210 wavevectors, and a listed mode's share of the heat is that of all its equivalent wavevectors together. The modes nearest Γ also stand for the longer waves that the mesh misses, so their shares, and those of the lowest frequencies, depend on the mesh.", "Tunnelling between branches is in the conductivity, and is left out of the shares of the heat and of the medians. Tunnelling isn't calculated again for any figure in grains, with one isotope or without four-phonon scattering.", "The grains' walls are taken to scatter every phonon.", "Wavevectors q are in the reciprocal axes of the conventional cell.", "The remaining notes are on the crystal's structure and ground state.", "r²SCAN puts Cu's and Ag's filled d levels too high, so such a compound's gap is typically 0.6 to 1.1 eV too narrow, and can close."], "values": {"conductivity_W_per_m_K": 11, "conductivity_by_axis_W_per_m_K": {"a": 11, "b": 11, "c": 12}, "isotopically_pure_conductivity_W_per_m_K": 11, "conductivity_in_100_nm_grains_W_per_m_K": 4.2, "lattice_thermal_diffusivity_mm2_per_s": 5.6, "isochoric_heat_capacity_MJ_per_m3_K": 2.0, "heat_carriers": {"median_free_path_nm": 220, "median_speed_km_per_s": 2.8, "median_lifetime_ps": 80, "percent_of_heat_capacity_that_carries_half_the_heat": 0.5}, "frequency_below_which_heat_is_carried_cm-1": {"50%": 40, "90%": 75}, "percent_of_heat_by_frequency_cm-1": {"0 to 20": 11, "20 to 40": 36, "40 to 60": 32, "60 to 80": 11, "80 to 100": 1, "100 to 120": 2, "120 to 140": 5, "over 140": 1}, "percent_of_heat_by_branch": {"1": 41, "2": 32, "3": 18, "4": 0, "5": 1, "6": 0, "7 to 24": 8}, "modes_that_carry_the_most_heat": [{"branch": 3, "at": "q = (1/11, 0, 0)", "equivalent_wavevectors": 4, "frequency_cm-1": 29, "speed_km_per_s": 5.1, "lifetime_ps": 150, "percent_of_heat": 5.7}, {"branch": 2, "at": "q = (1/11, 0, 1/5)", "equivalent_wavevectors": 8, "frequency_cm-1": 30, "speed_km_per_s": 3.3, "lifetime_ps": 130, "percent_of_heat": 3.8}, {"branch": 1, "at": "q = (1/11, 0, 1/5)", "equivalent_wavevectors": 8, "frequency_cm-1": 20, "speed_km_per_s": 2.3, "lifetime_ps": 250, "percent_of_heat": 3.6}, {"branch": 3, "at": "q = (1/11, 0, 1/5)", "equivalent_wavevectors": 8, "frequency_cm-1": 48, "speed_km_per_s": 5.3, "lifetime_ps": 42, "percent_of_heat": 3.2}, {"branch": 2, "at": "q = (1/11, 0, 0)", "equivalent_wavevectors": 4, "frequency_cm-1": 20, "speed_km_per_s": 3.3, "lifetime_ps": 200, "percent_of_heat": 3.2}, {"branch": 1, "at": "q = (1/11, 0, 0)", "equivalent_wavevectors": 4, "frequency_cm-1": 19, "speed_km_per_s": 3.3, "lifetime_ps": 200, "percent_of_heat": 3.1}, {"branch": 3, "at": "q = (0, 0, 1/5)", "equivalent_wavevectors": 2, "frequency_cm-1": 33, "speed_km_per_s": 5.1, "lifetime_ps": 140, "percent_of_heat": 3.0}, {"branch": 1, "at": "q = (1/11, 1/11, 1/5)", "equivalent_wavevectors": 8, "frequency_cm-1": 26, "speed_km_per_s": 2.5, "lifetime_ps": 200, "percent_of_heat": 2.9}], "heat_capacity_weighted_anharmonic_linewidth_percent_of_frequency": 2.8, "cubic_forces_at_classical_thermal_displacements_percent_of_harmonic": 21, "four_phonon_percent_of_heat_carrying_phonons_scattering": 13, "tunnelling_percent_of_conductivity": 2}, "measured": ["Measured: thermal conductivity 9.3 W/(m K) (295 K)."], "structure": {"cell": {"a": 5.319, "c": 10.513}, "sites": [["Cu", "4a", 0, 0, 0], ["Ga", "4b", 0, 0, 0.5], ["S", "8d", 0.2501, 0.25, 0.125]], "relaxed_in": "r²SCAN", "starting_structure": "a measured one from the Crystallography Open Database"}, "ground_state": {"method": "r²SCAN", "program": "dft", "energy_above_hull_meV_per_atom": 0, "magnetic_order": "none"}, "notes_on_the_results": {"notes": ["The conductivity would be 15% higher without four-phonon scattering, and unchanged in the relaxation-time approximation.", "Our own correction for the longest sound waves, which phono3py's mesh samples poorly, gives 16% of the conductivity.", "A separate calculation of its harmonic spectrum, by frozen waves, found no imaginary mode at its own wavevectors."]}, "run_times": {"this_property": ["Drawing of randomly displaced supercells: 1 s on 4 vCPUs (AMD EPYC).", "r²SCAN single point, 46 runs: from 13 s (32 atoms, 18 k-points) to 53 s (40 atoms, 12 k-points) on 16 vCPUs, summing to 22 min.", "r²SCAN single point, 98 runs: from 13 s (24 atoms, 12 k-points) to 96 s (40 atoms, 9 k-points) on 4 vCPUs, summing to 67 min.", "r²SCAN DFPT permittivity and Born charges with their ground state (8 atoms, 147 k-points, 960-point k-mesh for the field's response in a reduced basis): 4.2 min on 16 vCPUs (Intel Xeon).", "phono3py and FourPhonon, phonon Boltzmann transport with three-phonon scattering and randomly sampled four-phonon processes, after a fit of force constants to given forces (8 atoms, 1,210 three-phonon q-points): 2.6 min on 16 vCPUs (Intel Xeon).", "Together these used 12 vCPU-hours."]}}